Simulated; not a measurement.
{"subject": "Diffusion of Y along the coincidence interface of Cu(111) with Ta-terminated WC-type TaN(0001)", "series": ["Solutes and the host's own atoms diffusing along the coincidence interface of Cu(111) with Ta-terminated WC-type TaN(0001), in which the moving element changes", "Diffusion of Y along interfaces of Cu (fcc), in which the liner or cap changes"], "method": "Plane-wave PAW r²SCAN, at a cutoff of 510 eV, with no spin–orbit coupling, zero-point energy, tunnelling or entropy. The periodic cell has 147 sites and one defect, 8.8 Å from its images. Its size is fixed, as are the atoms at its second interface, 14.7 Å away through the Cu and 11.0 Å on the other side. The perfect crystal's cell has 108 sites, and meshes that are about as dense. A learned potential proposed the defect's forms and the hops between them, some of several atoms at once, from 4.5 Å into the Cu, where heights are negative, to 1.0 Å beyond the interface. The guest wasn't tried on the sites of the TaN or inside that, where it may lie lower. An optimiser of ours then relaxed on r²SCAN's forces the forms that might be lowest, and the forms and saddles of the lowest routes, aiming at 0.03 eV/Å, on 6 k-points and with a Gaussian smearing of 0.25 eV. Those runs had no spin. It passed by those of the host's hops that the potential, corrected by the case's DFT results, put about 0.3 eV or more under their route's top. For some lesser hop it found only a path that stays under the route's top, and no saddle. Hops in which atoms pass from site to site in a ring round the cell were left out. Each relaxed hop was traced from end to end, in steps that move no atom by more than about 1 Å, so a short one may have no points but its ends and its top. No frequencies were calculated. Each energy is a single point on 33 k-points, with a search for lower electronic states, extrapolated from a smearing of 0.15 eV. There the program solves a few k-points and interpolates to the rest, and the search's trials take a coarser mesh. The other methods are such single points on r²SCAN's deciding structures, on 33 k-points, scaled to their own volume of Cu: PBEsol (480 eV, lengths × 0.9964) and RPBE (480 eV, lengths × 1.0269). Lengths, charges and moments are r²SCAN's. A route is a chain of hops that carries Y on without end, at least partly along the named direction, and its migration barrier is its highest point over that defect's lowest form. A guest and its vacancy or extra atom travel together, within about half the cell's width, so routes on which they part are left out. Each activation energy counts from the lowest state in its own cell, so where the interface binds the mover it can have a higher one than the crystal and still carry more. An activation energy adds the cost of forming that defect from the lowest state of Y in the same cell, with the host's atoms taken from or given to the perfect crystal.", "known_errors": "In random cases without a gap, a second search, twice as hard and on another potential, changed the easiest direction's value by 0.03 eV on average (2% of the mean value), and by over 0.1 eV in 4 of 32, and the other direction's by 0.02 eV on average (1% of the mean value), and by over 0.1 eV in 3 of 32. In tests, mostly of metals' grain boundaries, a new search in a cell of about twice the area changed the easiest direction's value by 0.15 eV on average (8% of the mean value), and by over 0.1 eV in 7 of 12, and the other direction's by 0.13 eV on average (6% of the mean value), and by over 0.1 eV in 3 of 11. One ordered boundary or interface at 0 K isn't a real one, which is more disordered and has many routes.", "lab_check": "This sort missed its lab check, of activation energies along wires' interfaces. Differences between liners or caps were off by 0.39 eV, or 128% of their measured size. Real liners and caps are often amorphous, and ours are crystals.", "clean_interface": {"method": "r²SCAN", "surface_cells_of_wire_and_partner": [4, 3], "angle_between_their_shortest_lattice_vectors_deg": 30.0, "wire_strain_percent": 0, "partner_principal_strains_percent": [-0.6, -0.6], "wire_thickness_A": 14.7, "partner_thickness_A": 11.0, "wire_atoms_in_a_full_layer": 12, "wire_atoms_added_at_the_interface": 0, "wires_outer_layers": [{"atoms": 12, "spacing_from_the_partners_first_layer_A": 2.31}], "pairs_across_the_interface": {"Cu-N": {"shortest_A": 3.84}, "Cu-Ta": {"shortest_A": 2.54, "within_3.62_A": {"pairs_per_nm2": 54.2, "mean_A": 2.9}}}, "work_of_separation_J_m2": 3.86, "work_of_parting_one_layer_within_the_wire_J_m2": 3.1, "found_by": "learned potentials' searches over translations and the number of the wire's atoms, with the lowest forms relaxed in r²SCAN. The orientation and termination were chosen, and the interface was kept sharp."}, "doubts": ["Some of these results are doubtful; see the notes after them."], "in_the_perfect_crystal": [{"defect": "Y on a site", "searched": {"PET-MAD": {"starts": 5, "forms": 1}, "r²SCAN": {"forms": 1}}, "forms": [{"form": "A", "Y": {"neighbours_A": {"Cu": [2.68, 2.68, 2.68, 2.68, 2.68, 2.68, 2.68, 2.68, 2.68, 2.68, 2.68, 2.68]}, "next_atom_beyond_those_A": 3.55, "Voronoi_volume_A3": 13.6, "from_the_nearest_Cu_site_A": 0.0, "Bader_charge_e": 1.51}, "over_the_lowest_form_eV": {"r²SCAN": 0.0}}], "lowest_form_over_the_lowest_state_of_Y_here_eV": {"r²SCAN": 0.0, "PBEsol": 0.0, "RPBE": 0.0}}, {"defect": "Y in place of Cu, with one Cu vacancy", "searched": {"PET-MAD": {"starts": 20, "forms": 6, "paths": 20}, "r²SCAN": {"forms": 2, "paths": 1, "further_tops_looked_at": 1}}, "forms": [{"form": "A", "Y": {"neighbours_A": {"Cu": [2.57, 2.57, 2.57, 2.57, 2.76, 2.76, 3.01, 3.01, 3.01, 3.01, 3.01, 3.02, 3.27]}, "next_atom_beyond_those_A": 3.62, "Voronoi_volume_A3": 16.2, "from_the_nearest_Cu_site_A": 0.83, "Bader_charge_e": 1.62}, "emptiest_Cu_site_before_it_was_emptied": {"neighbours_A": {"Cu": [2.53, 2.53, 2.53, 2.53, 2.53, 2.53, 2.53, 2.53, 2.53, 2.53, 2.53, 2.53]}, "next_atom_beyond_those_A": 3.58, "Voronoi_volume_A3": 11.4}, "nearest_atom_to_that_site_now_A": 1.69, "Y_to_that_A": 1.69, "over_the_lowest_form_eV": {"r²SCAN": 0.0}}, {"form": "B", "Y": {"neighbours_A": {"Cu": [2.67, 2.68, 2.68, 2.68, 2.68, 2.68, 2.68, 2.69, 2.69, 2.69, 2.7, 2.7]}, "next_atom_beyond_those_A": 3.53, "Voronoi_volume_A3": 13.7, "from_the_nearest_Cu_site_A": 0.03, "Bader_charge_e": 1.52}, "emptiest_Cu_site_before_it_was_emptied": {"neighbours_A": {"Cu": [2.53, 2.53, 2.53, 2.53, 2.53, 2.53, 2.53, 2.53, 2.53, 2.53, 2.53, 2.53]}, "next_atom_beyond_those_A": 3.58, "Voronoi_volume_A3": 11.4}, "nearest_atom_to_that_site_now_A": 2.37, "Y_to_that_A": 4.35, "over_the_lowest_form_eV": {"r²SCAN": 0.67}}], "lowest_form_over_the_lowest_state_of_Y_here_eV": {"r²SCAN": 0.42, "PBEsol": 0.55, "RPBE": 0.42}, "main_hops": [{"hop": 1, "between_forms": ["A", "B"], "atoms_that_move_A": [["Cu", 2.36], ["Y", 1.67]], "Y_at_the_top": {"neighbours_A": {"Cu": [2.61, 2.62, 2.62, 2.65, 2.69, 2.7, 2.78, 2.78, 2.79, 2.79, 2.85, 2.86]}, "next_atom_beyond_those_A": 3.29, "Voronoi_volume_A3": 14.4, "Bader_charge_e": 1.56}, "top_over_its_two_ends_eV": {"r²SCAN": [0.88, 0.21]}, "top_over_the_lowest_form_eV": {"r²SCAN": 0.88}}], "lowest_route_in_any_direction": {"hops_in_a_repeat": 7, "repeat_A": 2.53, "highest_hop": 1, "migration_barrier_eV": {"r²SCAN": 0.88, "PBEsol": 0.88, "RPBE": 0.72}}}, {"defect": "Y as an interstitial, or on a site beside an interstitial Cu atom", "not_calculated": "The learned potential put this defect's forms, and any routes that it found, over 1 eV above another's."}], "at_the_interface": [{"defect": "Y on a site", "searched": {"PET-MAD": {"starts": 20, "forms": 5}, "r²SCAN": {"forms": 1}}, "forms": [{"form": "A", "Y": {"height_A": -2.57, "neighbours_A": {"Cu": [2.72, 2.72, 2.73, 2.73, 2.73, 2.74, 2.75, 2.75, 2.75, 2.98, 2.98, 2.99, 3.08, 3.08, 3.08]}, "next_atom_beyond_those_A": 4.02, "Voronoi_volume_A3": 15.4, "from_the_nearest_Cu_site_A": 0.66, "Bader_charge_e": 1.65}, "host_atoms_well_off_their_sites": 3, "over_the_lowest_form_eV": {"r²SCAN": 0.0}}], "lowest_form_over_the_lowest_state_of_Y_here_eV": {"r²SCAN": 0.0, "PBEsol": 0.0, "RPBE": 0.0}}, {"defect": "Y in place of Cu, with one Cu vacancy", "searched": {"PET-MAD": {"starts": 96, "forms": 40, "paths": 271}, "r²SCAN": {"forms": 15, "paths": 11, "further_tops_looked_at": 7}}, "forms": [{"form": "A", "Y": {"height_A": -2.5, "neighbours_A": {"Cu": [2.59, 2.62, 2.63, 2.64, 2.74, 2.74, 2.83, 2.86, 2.92, 2.95, 3.04, 3.11, 3.22]}, "next_atom_beyond_those_A": 3.6, "Voronoi_volume_A3": 16.0, "from_the_nearest_Cu_site_A": 0.86, "Bader_charge_e": 1.61}, "emptiest_Cu_site_before_it_was_emptied": {"height_A": -1.16, "neighbours_A": {"Cu": [2.36, 2.48, 2.54, 2.54, 2.54, 2.55, 2.55, 2.61, 2.7], "Ta": [2.54]}, "next_atom_beyond_those_A": 3.12, "Voronoi_volume_A3": 12.6}, "nearest_atom_to_that_site_now_A": 1.74, "Y_to_that_A": 1.82, "host_atoms_well_off_their_sites": 1, "over_the_lowest_form_eV": {"r²SCAN": 0.0}}, {"form": "B", "Y": {"height_A": -1.37, "neighbours_A": {"Cu": [2.49, 2.77, 2.77, 2.8, 2.92, 3.03, 3.1, 3.16, 3.2, 3.25, 3.28], "Ta": [3.06, 3.07, 3.14]}, "next_atom_beyond_those_A": 3.38, "Voronoi_volume_A3": 17.9, "from_the_nearest_Cu_site_A": 0.7, "Bader_charge_e": 1.57}, "emptiest_Cu_site_before_it_was_emptied": {"height_A": -1.12, "neighbours_A": {"Cu": [2.36, 2.36, 2.36, 2.57, 2.57, 2.57, 2.7, 2.7, 2.7], "Ta": [2.82, 2.82, 2.82]}, "next_atom_beyond_those_A": 3.6, "Voronoi_volume_A3": 12.3}, "nearest_atom_to_that_site_now_A": 1.71, "Y_to_that_A": 1.71, "over_the_lowest_form_eV": {"r²SCAN": 0.05}}, {"form": "C", "Y": {"height_A": -3.07, "neighbours_A": {"Cu": [2.6, 2.62, 2.64, 2.66, 2.88, 2.92, 2.94, 2.98, 3.02, 3.06, 3.17, 3.23]}, "next_atom_beyond_those_A": 3.32, "Voronoi_volume_A3": 16.9, "from_the_nearest_Cu_site_A": 1.22, "Bader_charge_e": 1.66}, "emptiest_Cu_site_before_it_was_emptied": {"height_A": -3.24, "neighbours_A": {"Cu": [2.48, 2.49, 2.51, 2.52, 2.52, 2.53, 2.54, 2.54, 2.54, 2.57, 2.57, 2.61]}, "next_atom_beyond_those_A": 3.43, "Voronoi_volume_A3": 11.5}, "nearest_atom_to_that_site_now_A": 1.31, "Y_to_that_A": 1.31, "over_the_lowest_form_eV": {"r²SCAN": 0.33}}, {"form": "D", "Y": {"height_A": -3.27, "neighbours_A": {"Cu": [2.57, 2.58, 2.59, 2.64, 2.76, 2.85, 2.86, 2.92, 2.92, 2.95, 2.98, 3.05, 3.12]}, "next_atom_beyond_those_A": 3.53, "Voronoi_volume_A3": 16.0, "from_the_nearest_Cu_site_A": 0.7, "Bader_charge_e": 1.61}, "emptiest_Cu_site_before_it_was_emptied": {"height_A": -3.24, "neighbours_A": {"Cu": [2.48, 2.49, 2.51, 2.52, 2.52, 2.53, 2.54, 2.54, 2.54, 2.57, 2.57, 2.61]}, "next_atom_beyond_those_A": 3.43, "Voronoi_volume_A3": 11.5}, "nearest_atom_to_that_site_now_A": 1.84, "Y_to_that_A": 1.84, "over_the_lowest_form_eV": {"r²SCAN": 0.73}}, {"form": "E", "Y": {"height_A": -1.34, "neighbours_A": {"Cu": [2.57, 2.59, 2.68, 2.69, 2.7, 2.72, 2.74, 2.75, 2.78], "Ta": [2.74]}, "next_atom_beyond_those_A": 3.26, "Voronoi_volume_A3": 15.0, "from_the_nearest_Cu_site_A": 0.4, "Bader_charge_e": 1.44}, "emptiest_Cu_site_before_it_was_emptied": {"height_A": -3.24, "neighbours_A": {"Cu": [2.48, 2.49, 2.51, 2.52, 2.52, 2.53, 2.54, 2.54, 2.54, 2.57, 2.57, 2.61]}, "next_atom_beyond_those_A": 3.43, "Voronoi_volume_A3": 11.5}, "nearest_atom_to_that_site_now_A": 1.98, "Y_to_that_A": 4.13, "over_the_lowest_form_eV": {"r²SCAN": 1.36}}, {"form": "F", "Y": {"height_A": -1.31, "neighbours_A": {"Cu": [2.6, 2.63, 2.63, 2.66, 2.7, 2.71, 2.71, 2.72, 2.72], "Ta": [2.72]}, "next_atom_beyond_those_A": 3.36, "Voronoi_volume_A3": 14.8, "from_the_nearest_Cu_site_A": 0.33, "Bader_charge_e": 1.41}, "emptiest_Cu_site_before_it_was_emptied": {"height_A": -3.24, "neighbours_A": {"Cu": [2.48, 2.49, 2.51, 2.52, 2.52, 2.53, 2.54, 2.54, 2.54, 2.57, 2.57, 2.61]}, "next_atom_beyond_those_A": 3.43, "Voronoi_volume_A3": 11.5}, "nearest_atom_to_that_site_now_A": 2.35, "Y_to_that_A": 3.51, "over_the_lowest_form_eV": {"r²SCAN": 1.66}}], "main_hops": [{"hop": 1, "between_forms": ["C", "D"], "atoms_that_move_A": [["Y", 2.73], ["Cu", 2.52], ["Cu", 2.3]], "Y_at_the_top": {"height_A": -3.24, "neighbours_A": {"Cu": [2.6, 2.63, 2.65, 2.66, 2.66, 2.68, 2.81, 2.82, 2.82, 2.83, 2.98, 3.11, 3.24]}, "next_atom_beyond_those_A": 3.36, "Voronoi_volume_A3": 14.9, "Bader_charge_e": 1.58}, "top_over_its_two_ends_eV": {"r²SCAN": [1.17, 0.76]}, "top_over_the_lowest_form_eV": {"r²SCAN": 1.5}}, {"hop": 2, "between_forms": ["one that isn't listed", "E"], "atoms_that_move_A": [["Cu", 2.45], ["Cu", 2.28], ["Y", 0.95], ["Cu", 0.93]], "Y_at_the_top": {"height_A": -1.63, "neighbours_A": {"Cu": [2.62, 2.65, 2.67, 2.71, 2.72, 2.77, 2.78, 2.8, 2.81, 2.98, 3.17], "Ta": [2.98]}, "next_atom_beyond_those_A": 3.48, "Voronoi_volume_A3": 15.8, "Bader_charge_e": 1.55}, "top": "A saddle that converged only to 0.08 eV/Å.", "top_over_the_lowest_form_eV": {"r²SCAN": 1.81}}, {"hop": 3, "between_forms": ["F", "one that isn't listed"], "atoms_that_move_A": [["Cu", 2.42], ["Cu", 2.16]], "Cu_at_the_top": {"height_A": -2.01, "neighbours_A": {"Cu": [2.37, 2.4, 2.42, 2.45, 2.56, 2.62, 2.79, 2.84]}, "next_atom_beyond_those_A": 3.09, "Voronoi_volume_A3": 14.8, "Bader_charge_e": -0.03}, "top_over_the_lowest_form_eV": {"r²SCAN": 1.82}}, {"hop": 4, "between_forms": ["F", "E"], "atoms_that_move_A": [["Cu", 2.28], ["Cu", 2.15]], "Cu_at_the_top": {"height_A": -3.43, "neighbours_A": {"Cu": [2.31, 2.34, 2.45, 2.46, 2.52, 2.76, 2.8, 2.9], "Y": [2.68]}, "next_atom_beyond_those_A": 3.1, "Voronoi_volume_A3": 14.3, "Bader_charge_e": -0.08}, "top_over_its_two_ends_eV": {"r²SCAN": [0.17, 0.47]}, "top_over_the_lowest_form_eV": {"r²SCAN": 1.83}}], "lowest_route_along_[-101]": {"hops_in_a_repeat": 24, "repeat_A": {"[-101]": 2.53, "[1-21]": 4.38}, "highest_hop": 4, "migration_barrier_eV": {"r²SCAN": 1.83, "PBEsol": 1.87, "RPBE": 1.56}}, "lowest_route_along_[1-21]": {"hops_in_a_repeat": 24, "repeat_A": {"[-101]": 2.53, "[1-21]": 4.38}, "highest_hop": 4, "migration_barrier_eV": {"r²SCAN": 1.83, "PBEsol": 1.87, "RPBE": 1.56}}}, {"defect": "Y as an interstitial, or on a site beside an interstitial Cu atom", "no_result": "No form of it was relaxed at the interface in an otherwise unchanged host."}], "result": {"in the perfect crystal": {"carried_in_r²SCAN_by": "Y in place of Cu, with one Cu vacancy", "activation_energy_eV": {"r²SCAN": 1.3, "PBEsol": 1.43, "RPBE": 1.14}}, "along [-101]": {"carried_in_r²SCAN_by": "Y in place of Cu, with one Cu vacancy", "activation_energy_eV": {"r²SCAN": 1.95, "PBEsol": 2.01, "RPBE": 1.75}}, "along [1-21]": {"carried_in_r²SCAN_by": "Y in place of Cu, with one Cu vacancy", "activation_energy_eV": {"r²SCAN": 1.95, "PBEsol": 2.01, "RPBE": 1.75}}, "easiest_top_over_the_lowest_state_in_the_perfect_crystal_eV": {"r²SCAN": 1.56, "PBEsol": 1.72, "RPBE": 1.22}, "easiest_direction_less_the_perfect_crystal_eV": {"r²SCAN": 0.65, "PBEsol": 0.59, "RPBE": 0.61}, "with_the_segregation_energy_counted": {"about": "That difference plus the segregation energy is the change in the activation energy of the flux of Y, while it's dilute and in equilibrium with the perfect crystal. A strongly bound one soon fills its sites, and then gains less.", "easiest_direction_less_the_perfect_crystal_eV": {"r²SCAN": 0.25, "PBEsol": 0.29, "RPBE": 0.08}, "agreement": "The methods agree on the sign. In r²SCAN, PBEsol and RPBE that flux has a higher activation energy along the interface. They span 0.21 eV, or 72% of the largest."}, "log10_rates": {"about": "The common logarithm of (kT/h) exp(−E/kT), per second, with that activation energy as E. The prefactor is assumed, and entropies and correlation are left out, so it may be off by a few powers of ten.", "at_100_C": {"easiest direction": {"r²SCAN": -13.4, "PBEsol": -14.3, "RPBE": -10.7, "spread": 3.6}, "perfect crystal": {"r²SCAN": -4.7, "PBEsol": -6.4, "RPBE": -2.5, "spread": 3.9}}, "at_400_C": {"easiest direction": {"r²SCAN": -1.5, "PBEsol": -1.9, "RPBE": 0.0, "spread": 1.9}, "perfect crystal": {"r²SCAN": 3.4, "PBEsol": 2.4, "RPBE": 4.6, "spread": 2.2}}}}, "structures": {"of": "Y in place of Cu, with one Cu vacancy, at the interface, relaxed in r²SCAN", "cell_A": [[7.5849, 4.3791, 0.0], [-7.5849, 4.3791, 0.0], [0.0, 0.0, 25.7241]], "interface_at_z_A": 12.86, "symbols": "N N N Ta Ta Ta N N N Ta Ta Ta N N N Ta Ta Ta Cu Cu Cu Cu Cu Cu Cu Cu Cu Cu Cu Cu Ta Ta Ta N N N Ta Ta Ta N N N Ta Ta Ta Ta Ta Ta N N N Ta Ta Ta N N N Ta Ta Ta Ta Ta Ta N N N Ta Ta Ta N N N Ta Ta Ta Cu Cu Cu Cu Cu Cu Cu Cu Cu Cu Cu Cu Cu Cu Cu Cu Cu Cu Cu Cu Cu Cu Cu Cu Cu Cu Cu Cu Cu Cu Cu Cu Cu Cu Cu Cu Cu Cu Cu Cu Cu Cu Cu Cu Cu Cu Cu Cu Cu Cu Cu Cu Cu Cu Cu Cu Cu Cu Cu Cu Cu Cu Cu Cu Cu Cu Cu Cu Cu Cu Y", "lowest_form_A": [[2.48, 4.38, 21.23], [2.49, 1.46, 21.23], [-0.05, 2.93, 21.23], [1.62, 0.02, 22.7], [4.19, 1.46, 22.7], [1.63, 2.9, 22.7], [-0.05, 8.76, 21.23], [-0.04, 5.84, 21.23], [-2.58, 7.31, 21.23], [-0.9, 4.4, 22.7], [1.66, 5.84, 22.7], [-0.9, 7.28, 22.7], [5.01, 8.76, 21.23], [5.01, 5.84, 21.23], [2.48, 7.31, 21.23], [4.15, 4.4, 22.7], [6.72, 5.84, 22.7], [4.15, 7.28, 22.7], [0.8, 1.46, 24.98], [-0.38, 3.5, 25.01], [2.15, 3.8, 25.01], [3.15, 1.46, 25.01], [-1.73, 5.84, 24.98], [-2.91, 7.88, 25.01], [-0.38, 8.18, 25.01], [0.62, 5.84, 25.01], [3.32, 5.84, 24.98], [2.14, 7.88, 25.01], [4.68, 8.18, 25.01], [5.68, 5.84, 25.01], [1.63, 0.06, 14.01], [4.17, 1.5, 14.04], [1.65, 2.96, 13.93], [2.49, 4.41, 15.49], [2.48, 1.5, 15.47], [-0.03, 2.95, 15.46], [1.64, 0.03, 16.91], [4.17, 1.48, 16.92], [1.64, 2.95, 16.89], [5.01, 0.02, 18.36], [2.48, 1.48, 18.36], [-0.04, 2.94, 18.36], [1.64, 0.01, 19.81], [4.17, 1.47, 19.81], [1.64, 2.93, 19.8], [-0.88, 4.45, 14.05], [1.66, 5.9, 14.07], [-0.92, 7.31, 14.03], [-0.05, 8.78, 15.49], [-0.04, 5.88, 15.51], [-2.58, 7.33, 15.5], [-0.88, 4.4, 16.92], [1.64, 5.87, 16.92], [-0.89, 7.32, 16.92], [2.48, 4.39, 18.36], [-0.04, 5.86, 18.36], [-2.57, 7.32, 18.36], [-0.89, 4.39, 19.81], [1.64, 5.85, 19.81], [-0.89, 7.31, 19.81], [4.17, 4.43, 14.04], [6.71, 5.86, 14.02], [4.17, 7.32, 14.0], [5.01, 8.79, 15.49], [5.02, 5.87, 15.49], [2.49, 7.34, 15.5], [4.17, 4.4, 16.92], [6.7, 5.86, 16.91], [4.17, 7.33, 16.91], [7.54, 4.4, 18.36], [5.01, 5.86, 18.36], [2.49, 7.32, 18.36], [4.17, 4.39, 19.81], [6.7, 5.85, 19.81], [4.17, 7.31, 19.81], [2.02, 0.64, 1.36], [0.82, 2.85, 1.37], [3.31, 2.86, 1.36], [4.56, 0.71, 1.37], [3.29, -0.12, 3.41], [2.03, 2.07, 3.43], [-0.5, 2.09, 3.43], [0.75, -0.11, 3.41], [0.74, 1.3, 5.47], [-0.51, 3.5, 5.52], [2.01, 3.48, 5.5], [3.29, 1.3, 5.47], [1.98, 0.49, 7.46], [0.72, 2.7, 7.59], [3.26, 2.7, 7.54], [4.54, 0.52, 7.53], [3.22, -0.26, 9.51], [2.04, 1.78, 9.51], [-0.67, 1.84, 9.65], [0.72, -0.24, 9.62], [2.96, 1.2, 11.74], [0.62, 1.36, 11.74], [-1.04, 3.12, 11.9], [-0.51, 5.02, 1.36], [-1.71, 7.23, 1.36], [0.78, 7.24, 1.36], [2.03, 5.08, 1.37], [0.76, 4.27, 3.44], [-0.49, 6.45, 3.44], [-3.02, 6.46, 3.42], [-1.77, 4.27, 3.43], [-1.77, 5.68, 5.5], [-3.04, 7.86, 5.48], [-0.51, 7.87, 5.49], [0.75, 5.67, 5.52], [-0.51, 4.89, 7.63], [-1.79, 7.08, 7.56], [0.73, 7.07, 7.57], [2.01, 4.89, 7.6], [-0.58, 6.36, 9.7], [-3.09, 6.27, 9.64], [-1.84, 4.11, 9.62], [-0.65, 8.14, 11.66], [0.26, 5.92, 11.99], [-2.02, 5.48, 11.76], [-3.23, 7.59, 11.76], [4.55, 5.02, 1.36], [3.34, 7.23, 1.36], [5.84, 7.24, 1.36], [7.08, 5.09, 1.37], [5.82, 4.27, 3.42], [4.56, 6.45, 3.41], [2.03, 6.46, 3.42], [3.28, 4.26, 3.43], [3.28, 5.67, 5.47], [2.01, 7.85, 5.45], [4.54, 7.86, 5.47], [5.82, 5.68, 5.47], [4.55, 4.91, 7.51], [3.26, 7.08, 7.5], [5.8, 7.09, 7.56], [7.06, 4.89, 7.54], [5.76, 4.1, 9.59], [4.45, 6.32, 9.59], [1.99, 6.37, 9.62], [3.42, 4.12, 9.57], [4.24, 7.86, 11.53], [5.28, 5.51, 11.78], [2.89, 5.37, 11.8], [1.88, 7.65, 11.74], [0.92, 3.95, 10.36]], "top_of_the_easiest_route_A": [[2.48, 4.38, 21.23], [2.49, 1.46, 21.23], [-0.05, 2.93, 21.23], [1.62, 0.02, 22.7], [4.19, 1.46, 22.7], [1.63, 2.9, 22.7], [-0.05, 8.76, 21.23], [-0.04, 5.84, 21.23], [-2.58, 7.31, 21.23], [-0.9, 4.4, 22.7], [1.66, 5.84, 22.7], [-0.9, 7.28, 22.7], [5.01, 8.76, 21.23], [5.01, 5.84, 21.23], [2.48, 7.31, 21.23], [4.15, 4.4, 22.7], [6.72, 5.84, 22.7], [4.15, 7.28, 22.7], [0.8, 1.46, 24.98], [-0.38, 3.5, 25.01], [2.15, 3.8, 25.01], [3.15, 1.46, 25.01], [-1.73, 5.84, 24.98], [-2.91, 7.88, 25.01], [-0.38, 8.18, 25.01], [0.62, 5.84, 25.01], [3.32, 5.84, 24.98], [2.14, 7.88, 25.01], [4.68, 8.18, 25.01], [5.68, 5.84, 25.01], [1.64, 0.03, 14.02], [4.2, 1.44, 14.14], [1.64, 2.9, 14.01], [2.47, 4.37, 15.49], [2.47, 1.46, 15.51], [-0.05, 2.91, 15.49], [1.63, -0.0, 16.92], [4.16, 1.46, 16.94], [1.63, 2.92, 16.92], [5.01, -0.01, 18.37], [2.48, 1.46, 18.37], [-0.05, 2.92, 18.36], [1.64, -0.0, 19.81], [4.16, 1.46, 19.82], [1.64, 2.92, 19.81], [-0.92, 4.37, 14.04], [1.65, 5.83, 13.98], [-0.91, 7.29, 14.05], [-0.05, 8.75, 15.49], [-0.05, 5.83, 15.49], [-2.58, 7.31, 15.52], [-0.89, 4.37, 16.92], [1.63, 5.84, 16.91], [-0.89, 7.3, 16.92], [2.48, 4.38, 18.36], [-0.05, 5.84, 18.36], [-2.58, 7.3, 18.37], [-0.89, 4.38, 19.81], [1.64, 5.84, 19.81], [-0.89, 7.3, 19.81], [4.13, 4.37, 14.02], [6.71, 5.83, 14.0], [4.13, 7.28, 14.03], [5.0, 8.73, 15.52], [5.0, 5.83, 15.48], [2.47, 7.3, 15.48], [4.16, 4.38, 16.92], [6.69, 5.83, 16.91], [4.16, 7.29, 16.92], [7.53, 4.38, 18.36], [5.01, 5.84, 18.36], [2.48, 7.3, 18.36], [4.16, 4.38, 19.81], [6.69, 5.84, 19.81], [4.16, 7.3, 19.81], [2.05, 0.71, 1.35], [0.85, 2.94, 1.35], [3.34, 2.94, 1.34], [4.58, 0.79, 1.35], [3.35, 0.03, 3.39], [2.09, 2.22, 3.38], [-0.44, 2.24, 3.41], [0.82, 0.03, 3.4], [0.84, 1.51, 5.45], [-0.46, 3.72, 5.44], [2.07, 3.71, 5.4], [3.36, 1.5, 5.42], [2.13, 0.79, 7.49], [0.8, 3.03, 7.44], [3.31, 2.99, 7.38], [4.65, 0.88, 7.56], [3.44, -0.12, 9.41], [-0.35, 2.35, 9.57], [1.04, 0.08, 9.66], [2.36, 3.92, 11.59], [0.92, 1.56, 11.7], [-0.07, 3.67, 11.71], [-0.49, 5.1, 1.35], [-1.68, 7.32, 1.35], [0.81, 7.32, 1.35], [2.06, 5.17, 1.35], [0.81, 4.42, 3.39], [-0.44, 6.6, 3.42], [-2.97, 6.62, 3.4], [-1.73, 4.42, 3.4], [-1.7, 5.9, 5.47], [-2.94, 8.09, 5.45], [-0.41, 8.09, 5.48], [0.83, 5.9, 5.47], [-0.42, 5.2, 7.53], [-1.64, 7.4, 7.51], [0.87, 7.36, 7.58], [2.12, 5.15, 7.5], [0.87, 4.5, 9.53], [-0.47, 6.71, 9.63], [-3.17, 7.45, 9.43], [-1.66, 4.54, 9.63], [-0.01, 8.18, 11.8], [0.95, 5.92, 11.54], [-1.33, 5.86, 11.85], [-2.42, 8.07, 11.76], [4.58, 5.1, 1.36], [3.38, 7.31, 1.35], [5.86, 7.32, 1.35], [7.12, 5.17, 1.35], [5.88, 4.42, 3.42], [4.62, 6.6, 3.42], [2.09, 6.61, 3.41], [3.34, 4.41, 3.39], [3.38, 5.86, 5.45], [2.1, 8.07, 5.46], [4.62, 8.1, 5.47], [5.89, 5.9, 5.5], [4.65, 5.13, 7.61], [3.4, 7.29, 7.44], [5.88, 7.4, 7.54], [7.21, 5.2, 7.53], [6.17, 4.57, 9.62], [4.71, 6.62, 9.6], [2.23, 6.52, 9.56], [2.06, 2.38, 9.43], [5.06, 8.07, 11.77], [6.03, 5.93, 11.59], [3.68, 5.82, 11.74], [2.44, 7.8, 11.73], [3.57, 1.51, 11.44]]}, "notes_on_the_results": {"doubts": ["For Y in place of Cu, with one Cu vacancy, at the interface: in this narrow cell it can travel through its periodic image, by a closed row of displaced atoms or by leaving a part of itself behind, which is no lone defect's route. Such forms, and the hops whose proposed paths do so, were set aside, though one such form lies 0.16 eV lower in r²SCAN, at the relaxations' settings. "]}, "run_times": ["search for forms and paths on the learned potential PET-MAD, 28 runs (107 to 148 atoms): 2 to 2,842 s each on 8 vCPUs (AMD EPYC, Intel Xeon).", "search for forms and paths on the learned potential PET-MAD, 4 runs (146 to 148 atoms): 3 to 2,668 s each on 16 vCPUs (AMD EPYC, Intel Xeon).", "force constants on the learned potential PET-MAD, from which DFT's optimiser starts, 25 runs (146 to 148 atoms): 43 to 407 s each on 8 vCPUs (AMD EPYC, Intel Xeon).", "r²SCAN relaxations of forms, paths and saddles in the DFT code, 30 runs (146 to 148 atoms): 11 to 711 s each on one H100.", "r²SCAN single point, with a search for lower electronic states, in the DFT code, 16 runs (107 to 147 atoms): 37 to 74 s each on one H100.", "PBEsol stresses of the perfect crystal, for its lattice, in the DFT code (1 atoms): 4 s on 16 vCPUs (AMD EPYC).", "PBEsol single point, with a search for lower electronic states, in the DFT code, 9 runs (107 to 147 atoms): 23 to 38 s each on one H100.", "RPBE stresses of the perfect crystal, for its lattice, in the DFT code (1 atoms): 5 s on 16 vCPUs (AMD EPYC).", "RPBE single point, with a search for lower electronic states, in the DFT code, 9 runs (107 to 147 atoms): 24 to 38 s each on one H100.", "r²SCAN single point, with a search for lower electronic states, in the DFT code (147 atoms): 59 s on one H200.", "PBEsol single point, with a search for lower electronic states, in the DFT code (147 atoms): 34 s on one H200.", "RPBE single point, with a search for lower electronic states, in the DFT code (147 atoms): 35 s on one H200.", "r²SCAN relaxations of forms, paths and saddles in the DFT code, 4 runs (107 to 108 atoms): 246 to 828 s each on 8 vCPUs (AMD EPYC 9755)."]}